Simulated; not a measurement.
{"material": "R-3m Bi(01-12) on Pm-3m LuPd(110)", "family": "joints between two conductors", "design": {"substrate": "LuPd", "film": "Bi", "fit": 1}, "method": "One abrupt interface between two stoichiometric slabs in vacuum, at 0 K, with the film strained to the substrate. Indices are on the axes of each space group's standard setting. Each crystal was relaxed beforehand in r²SCAN+rVV10 in VASP. The learned potential PET-MAD ranked its faces and endings, and with D3 chose the arrangement, and but for magnetic metals and some other magnets set the film's thinning and inner displacements and each slab's far face, which DFT holds as they are. r²SCAN+rVV10 in our DFT code (PAW, 480 eV, dipole correction) relaxed up to 6 Å on each side of the interface, and the same atoms of each slab alone, for up to three pairs of endings. The values are those of the pair with the highest work of separation less the cost of its two cuts, which is the potential's less what the bare slabs gain in DFT.", "check_against_measurements": {"summary": "The works were compared with published values for 30 pairs. The 6 pairs of solid elements, whose values rest on estimated surface energies, were 0.27 J/m² off (root mean square), but the 24 of a metal on a carbide, nitride or boride, mostly measured as liquid drops and then raised by 28% (the median by which the solid metals' calculated surface energies exceed their liquids' measured surface tensions), were 1.3 J/m² too high on average, and their differences hardly beat predicting none (1.15 against 1.26 J/m²). The work functions of 41 faces, nearly all of elements, were 0.31 eV off, and 0.11 eV too low on average. Works between other compounds, and the distance, are unchecked. About a fifth of the library was added after this comparison: most of its magnets, ordered alloys and semimetals, every crystal of over 24 atoms, and those with Pr, Nd or a noble gas.", "properties": {"work of separation": {"bar": "missed, with an error in a change of 1.18 J/m², against a bar of 0.45 and 1.44 for predicting no change", "least_change_taken_as_resolved": "1.45 J/m²"}, "contact potential": {"bar": "missed, with an error in a change of 0.41 eV, against a bar of 0.30 and 0.82 for predicting no change", "least_change_taken_as_resolved": "0.45 eV"}}}, "known_limit": "Where our DFT code holds a lanthanide's 4f shell in the core, it uses pslibrary's PAW files with an added f projector. That projector was set by agreement with VASP, so a repeat in VASP isn't wholly independent.", "warnings": ["So thin a slab of Bi(01-12) tends to pair its four planes into two bilayers, and then lacks the bulk's interior.", "The 4f electrons of Lu are held in the core, as for a trivalent atom, by pslibrary's PAW files with an added f projector that was set by agreement with VASP.", "Nothing tests how far the two crystals would react in time, or whether this interface could be grown. Other faces, endings or oxygen contents can give very different values."], "caution": "Some of these results are doubtful; see the notes after them.", "substrate": {"formula": "LuPd", "space_group": "Pm-3m", "lattice_lengths_A": [3.395, 3.395, 3.395], "face": "(110)", "cells_in_the_ending": 1, "outer_planes_before_relaxing": "LuPd, LuPd at 2.4 Å", "on_the_relaxed_bare_face": "each element's outermost atom lies at a depth of 0.0 Å for Lu and 0.2 Å for Pd", "bare_work_function_eV": 3.52}, "film": {"formula": "Bi", "space_group": "R-3m", "lattice_lengths_A": [4.524, 4.524, 12.052], "face": "(01-12)", "cells_in_the_ending": 1, "outer_planes_before_relaxing": "Bi₂, Bi₂ at 3.4 Å", "note": "The lattice lengths are the unstrained crystal's, and the bare levels the strained film's.", "bare_work_function_eV": 4.03}, "fit": "3 cells of Bi(01-12) on 4 of LuPd(110), with [01-1-1] along [1-10], in 65.2 Å² and 64 atoms; the film is strained by +0.2% and +0.1% in the plane and +0.2% along its normal", "values": {"work_of_separation_J_per_m2": 1.54, "shortest_distance_across_A": 3.03, "contact_potential_eV": 0.5}, "standard_errors": {"contact_potential_eV": 0.08}, "definitions": {"work_of_separation_J_per_m2": "The energy to part the interface into two relaxed slabs, with the film still strained.", "shortest_distance_across_A": "The shortest distance between an atom of the substrate and one of the film.", "contact_potential_eV": "The film's work function less the substrate's, on the bare faces that join.", "standard_errors": "Rough allowances for tied endings, a field in a slab, charge in r²SCAN's bands or a semimetal's gap on the k-mesh. They aren't statistical, and leave out the method's own error."}, "search": ["the learned potential PET-MAD, with D3's dispersion, relaxed 32 placings, and has a work of separation of 1.63 J/m² for this one", "LuPd ends, before relaxing and in one cell of its face, in LuPd, LuPd at 2.4 Å", "Bi ends, before relaxing and in one cell of its face, in Bi₂, Bi₂ at 3.4 Å"], "other_endings": [], "bonding": "shortest distance across 3.03 Å (Bi–Pd, the film's atom first); contacts within 1.17 times their covalent radii and 0.7 Å of both atoms' shortest: Bi–Pd 9.2 per nm² at 3.03–3.22 Å, Bi–Lu 12.3 per nm² at 3.07–3.29 Å", "structure": {"cell_A": [[0.0, 4.802, 0.0], [-13.582, 0.0, 0.0], [0.0, 0.0, 35.84]], "symbols": "Lu Pd Lu Pd Lu Pd Lu Pd Lu Pd Lu Pd Lu Pd Lu Pd Lu Pd Lu Pd Lu Pd Lu Pd Lu Pd Lu Pd Lu Pd Lu Pd Lu Pd Lu Pd Lu Pd Lu Pd Bi Bi Bi Bi Bi Bi Bi Bi Bi Bi Bi Bi Bi Bi Bi Bi Bi Bi Bi Bi Bi Bi Bi Bi", "substrate_atoms": 40, "positions_from_the_learned_potential_A": [[-10.19, 4.79, 6.98], [-8.49, 2.39, 7.24], [-10.19, 2.39, 9.46], [-8.49, 4.79, 9.32], [-10.19, 0.0, 11.81], [-8.49, 2.4, 11.81], [-10.18, 2.36, 14.16], [-8.48, 0.01, 14.31], [-10.19, 4.67, 16.64], [-8.49, 2.41, 16.43], [-6.79, 4.79, 6.98], [-5.09, 2.39, 7.24], [-6.79, 2.39, 9.46], [-5.09, 4.79, 9.32], [-6.79, 0.0, 11.81], [-5.09, 2.4, 11.81], [-6.79, 2.45, 14.17], [-5.1, 0.04, 14.31], [-6.79, 0.15, 16.68], [-5.09, 2.55, 16.37], [-3.4, 4.79, 6.98], [-1.7, 2.39, 7.24], [-3.4, 2.39, 9.46], [-1.7, 4.79, 9.32], [-3.4, 0.0, 11.81], [-1.7, 2.4, 11.81], [-3.39, 2.45, 14.17], [-1.7, 0.01, 14.3], [-3.39, 0.14, 16.66], [-1.7, 2.4, 16.42], [-0.0, 4.79, 6.98], [-11.89, 2.39, 7.24], [-0.0, 2.39, 9.46], [-11.88, 4.79, 9.32], [0.0, 0.0, 11.81], [-11.88, 2.4, 11.81], [-0.01, 2.36, 14.15], [-11.88, 4.77, 14.28], [-13.57, 4.66, 16.65], [-11.88, 2.25, 16.35], [-7.31, 3.78, 28.86], [-9.58, 0.99, 28.8], [-9.57, 1.29, 25.75], [-7.31, 3.35, 25.79], [-11.84, 3.71, 22.41], [-9.57, 0.93, 22.45], [-9.55, 1.29, 19.31], [-7.32, 3.34, 19.28], [-11.84, 3.78, 28.86], [-0.52, 0.99, 28.8], [-0.52, 1.29, 25.75], [-11.84, 3.35, 25.79], [-2.78, 3.69, 22.45], [-0.52, 0.93, 22.45], [-0.54, 1.29, 19.33], [-11.84, 3.4, 19.2], [-2.79, 3.78, 28.86], [-5.05, 0.99, 28.8], [-5.05, 1.29, 25.75], [-2.78, 3.35, 25.79], [-7.31, 3.69, 22.45], [-5.04, 0.92, 22.41], [-5.05, 1.23, 19.25], [-2.77, 3.35, 19.27]], "relaxed_positions_A": [[-10.19, 4.79, 6.98], [-8.49, 2.39, 7.24], [-10.19, 2.39, 9.46], [-8.49, 4.79, 9.32], [-10.19, 0.0, 11.81], [-8.49, 2.4, 11.81], [-10.18, 2.35, 14.18], [-8.48, 0.01, 14.32], [-10.19, 4.66, 16.62], [-8.48, 2.41, 16.46], [-6.79, 4.79, 6.98], [-5.09, 2.39, 7.24], [-6.79, 2.39, 9.46], [-5.09, 4.79, 9.32], [-6.79, 0.0, 11.81], [-5.09, 2.4, 11.81], [-6.79, 2.46, 14.19], [-5.1, 0.05, 14.32], [-6.79, 0.16, 16.66], [-5.09, 2.56, 16.41], [-3.4, 4.79, 6.98], [-1.7, 2.39, 7.24], [-3.4, 2.39, 9.46], [-1.7, 4.79, 9.32], [-3.4, 0.0, 11.81], [-1.7, 2.4, 11.81], [-3.39, 2.46, 14.19], [-1.7, 0.01, 14.32], [-3.39, 0.14, 16.65], [-1.7, 2.39, 16.46], [-0.0, 4.79, 6.98], [-11.89, 2.39, 7.24], [-0.0, 2.39, 9.46], [-11.88, 4.79, 9.32], [0.0, 0.0, 11.81], [-11.88, 2.4, 11.81], [-0.01, 2.35, 14.18], [-11.88, 4.76, 14.29], [-13.57, 4.65, 16.63], [-11.88, 2.22, 16.38], [-7.31, 3.77, 28.86], [-9.58, 0.99, 28.8], [-9.58, 1.29, 25.75], [-7.31, 3.35, 25.78], [-11.84, 3.69, 22.46], [-9.58, 0.93, 22.45], [-9.56, 1.32, 19.26], [-7.31, 3.34, 19.24], [-11.84, 3.77, 28.86], [-0.52, 0.99, 28.8], [-0.52, 1.29, 25.75], [-11.84, 3.35, 25.78], [-2.79, 3.69, 22.47], [-0.52, 0.93, 22.45], [-0.53, 1.32, 19.27], [-11.84, 3.44, 19.15], [-2.79, 3.77, 28.86], [-5.05, 0.99, 28.8], [-5.05, 1.29, 25.75], [-2.78, 3.35, 25.78], [-7.31, 3.69, 22.48], [-5.05, 0.93, 22.44], [-5.05, 1.21, 19.19], [-2.79, 3.35, 19.23]], "largest_force_eV_per_A": 0.013}, "notes_on_the_results": {"warnings": ["Bi has few states at its Fermi level, which its faces, strain or doping can therefore move, and it's calculated without spin–orbit coupling. On this k-mesh its slab shows a gap of 0.15 eV, within which that level is unsure, and the standard errors allow half of it."]}, "run_times": ["structure search with the learned potential PET-MAD and D3 (64 atoms): 105 s on 16 vCPUs (AMD EPYC).", "r²SCAN+rVV10 relaxation of a slab in our DFT code, 2 runs (40 to 64 atoms): 105 to 475 s each on 16 vCPUs (AMD EPYC).", "r²SCAN+rVV10 single point of a slab in our DFT code, 2 runs (40 to 64 atoms): 153 to 1,038 s each on 16 vCPUs (AMD EPYC).", "r²SCAN+rVV10 relaxation of a slab in our DFT code (24 atoms): 42 s on 16 vCPUs (Intel Xeon).", "r²SCAN+rVV10 single point of a slab in our DFT code (24 atoms): 43 s on 16 vCPUs (AMD EPYC)."]}